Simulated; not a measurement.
{"formula": "Sb2Te2Se", "space_group": "R-3m", "property": "sound speeds, the Debye temperature, and rough estimates of the thermal conductivity", "method": {"name": "Christoffel's equation for sound, starting from the crystal as relaxed in PBEsol", "program": "dft", "run_in": "PBEsol", "by_quantity": ["Debye temperature, longitudinal speed of sound, transverse speed of sound: PBEsol, from the elastic constants"], "in_general": "The elastic constants, from strained cells in the ground state's own method, give the speeds and the Debye temperature. Cahill's model gives the conductivity of a glass, and Slack's formula a rough one for the crystal, with no scattering calculated and the anharmonicity guessed from Poisson's ratio. In our test on 51 measured crystals, with r²SCAN's elastic constants, Slack's was typically off by a factor of 2.6, either way. The ground state's own program gives the stresses. Our own scripts fit the elastic constants to them, and apply the published formulas.", "caveats": ["PBEsol has no long-range dispersion forces, so any speed that rests on contacts between neutral layers, chains or molecules is unsure."]}, "notes": ["PBEsol has no long-range dispersion forces, so any speed that rests on contacts between neutral layers, chains or molecules is unsure."], "structure": {"cell": {"a": 4.181, "c": 29.538}, "sites": [["Sb", "6c", 0, 0, 0.3931], ["Te", "6c", 0, 0, 0.2147], ["Se", "3a", 0, 0, 0]], "relaxed_in": "PBEsol", "starting_structure": "a measured one from the Crystallography Open Database"}, "values": {"longitudinal_sound_speed_of_a_polycrystal_in_km/s": 3.17, "shear_sound_speed_of_a_polycrystal_in_km/s": 1.87, "Debye_mean_of_the_sound_speeds_in_km/s": 2.0, "highest_sound_speed_in_any_direction_in_km/s": 3.82, "lowest_sound_speed_in_any_direction_in_km/s": 1.49, "acoustic_impedance_of_a_polycrystal_in_MRayl": 20.4, "Debye_temperature_from_the_elastic_constants_in_K": 192, "least_lattice_thermal_conductivity_at_300_K_by_Cahill's_model_in_W/(m_K)": 0.39, "lattice_thermal_conductivity_at_300_K_by_Slack's_formula_in_W/(m_K)": 4.7}, "notes_on_the_results": {"notes": ["Sound, from the elastic constants by the DFT code's PBEsol: in a polycrystal 3.17 km/s lengthwise and 1.87 in shear, from a bulk modulus of 34.5 GPa, a shear modulus of 22.6 GPa and a density of 6.43 g/cm³. Its acoustic impedance is 20.4 MRayl.", "The three waves' speeds in km/s are 3.60, 2.51 and 1.53 along a; 2.43, 1.94 and 1.94 along c. Over all directions they range from 1.49 to 3.82.", "Debye temperature: 192 K, from a mean speed of 2.00 km/s, which is over the single crystal's directions and weights the slowest waves most.", "Cahill's model gives 0.39 W/(m K) at 300 K for the conductivity that its lattice would have as a glass, which is roughly the least that it could have.", "Slack's formula gives 4.7 W/(m K) at 300 K, for 5 atoms in the primitive cell and a Grüneisen parameter of 1.42, which is only guessed from Poisson's ratio, 0.23. No scattering of phonons was calculated."]}, "run_times": {"this_calculation": ["PBEsol relaxation in a fixed cell for the elastic constants, 5 runs (5 atoms, 16×16×16 k-mesh): from 40 s (3 steps) to 2.6 min (5 steps) on 16 vCPUs, summing to 6.2 min.", "PBEsol single point for the elastic constants (5 atoms, 16×16×16 k-mesh): 7 s on 16 vCPUs (AMD EPYC).", "Together these used 1.7 vCPU-hours."]}}